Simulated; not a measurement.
{"formula": "CsMnFeCl6", "space_group": "P312", "property": "relaxed structure and formation energy", "method": {"name": "r²SCAN+U+rVV10 (U = 1.7 eV on Mn and 2.5 eV on Fe)", "program": "dft", "known_error": "On oxides and halides with a U in our tests, it missed measured formation enthalpies by 0.03 eV per atom and volumes by 2% on average. Its competing phases and elements may have used any of our builds. Put on one zero, their energies agreed within 0.13 meV per atom in nine of ten, but about one magnetic run in fifty ended in another state."}, "notes": ["A learned potential took the relaxation's first steps, and DFT finished it. No distortion of lower symmetry was looked for, except any that an order of spins or orbitals brings, so the crystal may be unstable against one.", "The hull is built from a list of measured and predicted phases of these elements, in the same method. Most of those were relaxed by a learned potential and then loosely by DFT, which in a few left the potential's cell as it was.", "The energies of the metals with a U, and of O₂, F₂ and Cl₂, each have a shift that is fitted to measured formation enthalpies.", "The formation energy is relative to bcc Cs, Mn's fitted energy, Fe's fitted energy and Cl₂'s fitted energy.", "Our list of phases has no other structure of this formula, so none was compared.", "In our tests on five chlorides and bromides, the gap in r²SCAN with a U was up to 1.5 eV too narrow.", "r²SCAN+U+rVV10 can choose the wrong magnetic order, or give one to a crystal that really has none."], "structure": {"cell": {"a": 6.401, "c": 7.726}, "sites": [["Cs", "1a", 0, 0, 0], ["Mn", "1d", "1/3", "2/3", 0.5], ["Fe", "1f", "2/3", "1/3", 0.5], ["Cl", "6l", 0.3767, 0.015, 0.3196]], "relaxed_in": "r²SCAN+U+rVV10 (U = 1.7 eV on Mn and 2.5 eV on Fe)", "before_relaxation": {"source": "a calculated one from the Alexandria database", "space_group": "C2", "cell": {"a": 6.356, "b": 11.43, "c": 7.78, "beta": 91.99}, "sites": [["Cs", "2a", 0, 0, 0], ["Mn", "2b", 0, 0.6651, 0.5], ["Fe", "2b", 0, 0.3432, 0.5], ["Cl", "4c", 0.1285, 0.4945, 0.3247], ["Cl", "4c", 0.1907, 0.1874, 0.3214], ["Cl", "4c", 0.1995, 0.8094, 0.3181]]}}, "values": {"formation_energy_eV_per_atom": -1.538, "energy_above_hull_meV_per_atom": 43, "band_gap_eV": 1.63, "gap_is_direct": true, "least_direct_gap_eV": 1.63, "density_g_per_cm3": 2.76, "volume_Å3_per_atom": 30.46, "magnetic_order": "ferrimagnetic", "kind_of_order_is_decided_in_this_method": true, "net_moment_μB_per_formula_unit": 0.0, "dimensions_of_bonding": 3, "is_polar": false, "nearest_neighbours_Å": {"Fe–Cl": 2.4, "Mn–Cl": 2.52, "Cs–Cl": 3.42}, "neighbours": {"Cs": "6 Cl at 3.42 Å", "Mn": "6 Cl at 2.52 Å [MnCl₆ octahedron, angles 80 to 96°]", "Fe": "6 Cl at 2.40 Å [FeCl₆ octahedron, angles 85 to 96°]", "Cl": "1 Fe at 2.40 Å, 1 Mn at 2.52 Å (Fe–Cl–Mn 97°) and 1 Cs at 3.42 Å"}, "shortest_distances_of_other_pairs_Å": {"Mn–Fe": 3.7}, "lowest_mixture_of_other_formulas": [{"formula": "Cs3Fe2Cl9", "space_group": "P6_3/mmc", "share_of_atoms": 0.518, "formation_energy_eV_per_atom": -1.696, "structure_is_from": "the Materials Project"}, {"formula": "MnCl2", "space_group": "R-3m", "share_of_atoms": 0.333, "formation_energy_eV_per_atom": -1.635, "structure_is_from": "the Materials Project"}, {"formula": "FeCl3", "space_group": "R-3", "share_of_atoms": 0.148, "formation_energy_eV_per_atom": -1.054, "structure_is_from": "the Materials Project"}], "energy_above_that_mixture_meV_per_atom": 43}, "notes_on_the_results": {"notes": ["The crystal's relaxation began in space group C2 with 9 atoms in the primitive cell, and ended within 0.03 Å of the higher symmetry of space group P312.", "Through its 6 Cl, Mn shares edges with 3 Fe. Through its 6 Cl, Fe shares edges with 3 Mn. That count leaves out Cs.", "Occupations of the d shells' natural orbitals, out of 1 for each spin, with U = 2.5 eV on Fe and 1.7 eV on Mn: Mn, majority 1.00 × 3, 0.99 × 2 and minority 0.10 × 2, 0.03 × 2, 0.02; Fe, majority 1.00 × 5 and minority 0.33 × 2, 0.08 × 2, 0.07.", "The band gap is direct, at Γ. Both edges of the gap belong to the spin of the positive moments. The conduction bands are as low at M, to within 0.01 eV."]}, "run_times": {"relaxation_and_ground_state": ["The learned potential PET-OMat, first guess at the structure, which DFT may not use (9 atoms): 7 s on 4 vCPUs (Intel Xeon).", "r²SCAN+U+rVV10 single point, 6 runs (9 atoms, spin-polarised): from 23 s (36 k-points, light settings) to 47 s (45 k-points) on 4 vCPUs (Intel Xeon), summing to 3.1 min.", "r²SCAN+U+rVV10 single point, 6 runs (18 atoms, spin-polarised, light settings): from 6 s to 12 s (both of those: 20 k-points) on 16 vCPUs, summing to 57 s.", "r²SCAN+U+rVV10 relaxation, 7 runs (spin-polarised): from 12 s (9 atoms, 45 k-points, 7 steps) to 49 s (18 atoms, 72 k-points, 2 steps) on 16 vCPUs, summing to 2.8 min.", "r²SCAN+U+rVV10 single point with band energies, 3 runs (9 atoms, 144 k-points, spin-polarised): from 12 s (bands at 30 k-points) to 40 s (bands at 75 k-points) on 16 vCPUs, summing to 76 s.", "Together these used 92 vCPU-minutes."]}}